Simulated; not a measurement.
{"formula": "Cs3Mn2InBr9", "space_group": "P-3m1", "property": "altermagnetism and spin splitting", "method": {"name": "r²SCAN+U+rVV10 (U = 1.7 eV on Mn)", "program": "dft", "known_error": "Its classing of a given order agreed with a second analysis for all 137 antiferromagnets in our tests, so it is as sure as the calculated order and structure."}, "notes": ["In the calculated order, spins are opposed in all of the Mn–Mn pairs at 5.37 Å and in none at 7.72 Å. The real crystal's pattern can be another.", "The remaining notes are on the crystal's structure and ground state.", "r²SCAN+U+rVV10 can choose the wrong magnetic order, or give one to a crystal that really has none."], "caution": "The crystal's structure or ground state is in some doubt; see the notes after the results.", "structure": {"cell": {"a": 7.718, "c": 9.461}, "sites": [["Cs", "1a", 0, 0, 0], ["Cs", "2d", "1/3", "2/3", 0.3329], ["Mn", "2d", "1/3", "2/3", 0.8412], ["In", "1b", 0, 0, 0.5], ["Br", "3e", 0.5, 0, 0], ["Br", "6i", 0.1727, 0.8273, 0.6734]], "relaxed_in": "r²SCAN+U+rVV10 (U = 1.7 eV on Mn)", "starting_structure": "a calculated one from the Alexandria database"}, "values": {"is_altermagnet": false, "largest_spin_moment_within_a_sphere_μB": 4.49}, "ground_state": {"method": "r²SCAN+U+rVV10", "program": "dft", "energy_above_hull_meV_per_atom": 47, "magnetic_order": "antiferromagnetic"}, "notes_on_the_results": {"notes": ["It isn't an altermagnet, since a translation takes one spin's atoms to the other's, which makes the two spins' bands the same at every k-point. None of the orders that were searched is one.", "The remaining notes are on the crystal's structure and ground state.", "The ground state's Fermi level lies about 0.9 eV above a gap of about 1.0 eV, with 2 electrons between them for every 30 atoms, and about 1.0 eV below a gap of about 1.3 eV, with 2 holes between them for every 30 atoms.", "The crystal comes out as a metal with its U, which suits insulators: a U favours moments, and an order of charges or orbitals that would open a gap can be missed."]}}